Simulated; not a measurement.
{"formula": "Ba3CaZn3", "space_group": "Cmcm", "property": "relaxed structure and formation energy", "method": {"name": "r²SCAN", "program": "dft", "known_error": "On alloys and other crystals with few anions or none in our tests, it missed measured formation enthalpies by 0.05 eV per atom and volumes by 1.5% on average. Its competing phases and elements may have used any of our builds. Put on one zero, their energies agreed within 0.13 meV per atom in nine of ten, but about one magnetic run in fifty ended in another state."}, "notes": ["DFT took every step of the relaxation. No distortion of lower symmetry was looked for, except any that an order of spins or orbitals brings, so the crystal may be unstable against one.", "The hull is built from a list of measured and predicted phases of these elements, in the same method. Most of those were relaxed by a learned potential and then loosely by DFT, which in a few left the potential's cell as it was.", "The states at the Fermi level are averaged over about 0.1 eV.", "A label such as Ba1 counts that element's sites, in the structure's order.", "The formation energy is relative to bcc Ba, fcc Ca and hcp Zn.", "Our list of phases has no other structure of this formula, so none was compared."], "structure": {"cell": {"a": 4.34, "b": 12.414, "c": 19.05}, "sites": [["Ba", "4c", 0, 0.0033, 0.25], ["Ba", "8f", 0, 0.2735, 0.6133], ["Ca", "4a", 0, 0, 0], ["Zn", "4c", 0, 0.2988, 0.25], ["Zn", "8f", 0, 0.4311, 0.1144]], "relaxed_in": "r²SCAN", "before_relaxation": {"source": "a calculated one from the Alexandria database", "space_group": "Cmcm", "cell": {"a": 4.462, "b": 12.521, "c": 18.647}, "sites": [["Ba", "4c", 0, 0.0003, 0.25], ["Ba", "8f", 0, 0.2792, 0.6102], ["Ca", "4a", 0, 0, 0], ["Zn", "4c", 0, 0.2942, 0.25], ["Zn", "8f", 0, 0.425, 0.112]]}}, "values": {"formation_energy_eV_per_atom": -0.115, "energy_above_hull_meV_per_atom": 85, "cohesive_energy_eV_per_atom": 1.92, "band_gap_eV": 0.0, "states_at_fermi_level_per_eV_per_atom": 0.91, "unenhanced_sommerfeld_coefficient_mJ_per_K2_per_mol_of_atoms": 2.15, "density_g_per_cm3": 4.19, "volume_Å3_per_atom": 36.65, "magnetic_order": "none", "dimensions_of_bonding": 3, "is_polar": false, "nearest_neighbours_Å": {"Zn–Zn": 3.06, "Ca–Zn": 3.19, "Ba–Zn": 3.34}, "neighbours": {"Ba1": "7 Zn (2 at 3.34, 4 at 3.49 and 1 at 3.67 Å)", "Ba2": "5 Zn (2 at 3.34, 2 at 3.51 and 1 at 3.67 Å), 3 Ca (1 at 4.02 and 2 at 4.16 Å) and 5 Ba (1 at 4.31, 2 at 4.34 and 2 at 4.38 Å)", "Ca": "4 Zn at 3.19 Å and 6 Ba (2 at 4.02 and 4 at 4.16 Å)", "Zn1": "2 Zn at 3.06 Å and 7 Ba (2 at 3.34, 4 at 3.51 and 1 at 3.67 Å)", "Zn2": "1 Zn at 3.06 Å, 2 Ca at 3.19 Å and 5 Ba (2 at 3.34, 2 at 3.49 and 1 at 3.67 Å)"}, "lowest_mixture_of_other_formulas": [{"formula": "Ba2Zn", "space_group": "I4/mmm", "share_of_atoms": 0.429, "formation_energy_eV_per_atom": -0.149, "structure_is_from": "the Materials Project"}, {"formula": "CaZn2", "space_group": "Imma", "share_of_atoms": 0.429, "formation_energy_eV_per_atom": -0.318, "structure_is_from": "the Materials Project"}, {"formula": "Ba", "share_of_atoms": 0.143}], "energy_above_that_mixture_meV_per_atom": 85}, "notes_on_the_results": {"notes": ["No lower state came from starting with parallel spins."]}, "run_times": {"relaxation_and_ground_state": ["The learned potential PET-MAD, first guess at the structure, which DFT may not use (14 atoms): 11 s on 4 vCPUs (Intel Xeon).", "r²SCAN single point, 4 runs (14 atoms): from 25 s (80 k-points, light settings) to 1.8 min (24 k-points, spin-polarised) on 4 vCPUs (Intel Xeon), summing to 3.7 min.", "r²SCAN single point, 10 runs (spin-polarised, light settings): from 17 s to 66 s (both of those: 14 atoms, 80 k-points) on 16 vCPUs, summing to 5.4 min.", "r²SCAN relaxation, 10 runs (14 atoms): from 16 s (80 k-points, 5 steps) to 73 s (96 k-points, spin-polarised, 8 steps) on 16 vCPUs (AMD EPYC), summing to 6.1 min.", "r²SCAN single point with band energies (14 atoms, 80 k-points, bands at 112 k-points): 21 s on 16 vCPUs (AMD EPYC).", "Together these used 3.4 vCPU-hours."]}}